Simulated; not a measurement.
{"formula": "Zr3In", "space_group": "Pm-3m", "property": "surface energy and work function", "of": {"face": "(1 1 0)", "termination": "half a plane of ZrIn, with 2 Zr at 1.58 Å beneath it as cut"}, "method": {"name": "r²SCAN on a slab", "program": "dft", "known_error": "In our r²SCAN tests, work functions were 0.2 eV too low on average and up to 0.7 (37 faces of 16 crystals), and five elements' mean surface energies within 21% of measurement; compounds' are untested."}, "notes": ["The surface stress is rough: in our test on one face of a metal, it went from 0.8 to 1.9 N/m with the mesh and the thickness.", "The cut leaves half of one plane on each side, and a face that ends in a whole plane can have very different values.", "The cut breaks 21.3 Zr–In (3.16 Å) and 21.3 Zr–Zr (3.16 Å) bonds per nm², for the two new faces together.", "The slab is bare and stoichiometric. A learned potential (PET-OMat) chose its cut and starting positions, from which r²SCAN relaxed it. A reconstruction may have been missed, and no other thickness was tried."], "caution": "The crystal's structure or ground state is in some doubt; see the notes after the results.", "structure": {"cell": {"a": 4.465}, "sites": [["Zr", "3c", 0, 0.5, 0.5], ["In", "1a", 0, 0, 0]], "relaxed_in": "r²SCAN", "starting_structure": "a measured one from the Crystallography Open Database", "slab": {"atoms": 40, "thickness_A": 15.8, "surface_cell": {"a": 6.31, "b": 8.93, "gamma": 90.0}}}, "values": {"surface_energy_J_per_m2": 1.86, "work_function_eV": 3.92, "tensile_surface_stress_averaged_over_directions_N_per_m": 1.8, "outer_atoms_move_out_from_slab_middle_A": {"Zr": -0.19, "In": -0.01}}, "ground_state": {"method": "r²SCAN", "program": "dft", "energy_above_hull_meV_per_atom": 0, "magnetic_order": "none"}, "notes_on_the_results": {"notes": ["Another cut of this face gives 1.89 J/m², as the mean of its two sides.", "The remaining notes are on the crystal's structure and ground state.", "Learned potentials relaxed some other structures of this formula and put them higher, and DFT didn't calculate them, so one may still be lower."]}, "run_times": {"this_property": ["The learned potential PET-OMat, first guess at the structure, which DFT may not use (4 atoms): 9 s on 4 vCPUs (AMD EPYC).", "The learned potential PET-OMat, screening and relaxations of candidate slabs, 3 runs (at most 112 atoms): from 25 s (1 face) to 52 s (9 faces) on 16 vCPUs, summing to 1.8 min.", "r²SCAN relaxation in a fixed cell, 4 runs (cell with vacuum): from 16 s (24 atoms, 36 k-points, 5 steps) to 73 s (40 atoms, 30 k-points, 5 steps) on 16 vCPUs (AMD EPYC), summing to 2.3 min.", "r²SCAN single point, 3 runs (cell with vacuum): from 13 s (24 atoms, 81 k-points) to 65 s (40 atoms, 63 k-points) on 16 vCPUs (AMD EPYC), summing to 1.9 min.", "r²SCAN single point, 5 runs: from 17 s (4 atoms, 2,535 k-points) to 78 s (8 atoms, 1,323 k-points) on 4 vCPUs (AMD EPYC), summing to 3.7 min.", "Together these used 1.9 vCPU-hours.", "These runs were for 4 cuts of its faces together."]}}